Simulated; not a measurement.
{"formula": "Rb3(CO3)F", "space_group": "R-3c", "property": "Bader charges", "method": {"name": "r²SCAN, with Bader's analysis of the density", "program": "our DFT code", "known_error": "In our tests on over 100 crystals, our DFT code's and VASP's mean charges of an element differed by 0.01 e in the median, and by about 0.3 e at most, in perchlorates, where our DFT code's match a calculation with all the electrons."}, "notes": ["A Bader charge is not an oxidation state: in a salt it's usually smaller, and in an alloy it also counts how the atoms share the space.", "Our own script averages the atoms' charges, and gives any maximum of the density on a bond between two like atoms of a non-metal or metalloid to those atoms.", "The remaining notes are on the crystal's structure and ground state.", "The gap in r²SCAN is typically 20 to 30% too narrow, by our tests."], "values": {"mean_charges_e": {"Rb": 0.88, "C": 2.28, "O": -1.35, "F": -0.88}, "mean_basin_volumes_Å3": {"Rb": 25.5, "C": 3.9, "O": 17.8, "F": 16.1}}, "structure": {"cell": {"a": 7.809, "c": 17.018}, "sites": [["Rb", "18e", 0.4283, 0, 0.25], ["C", "6a", 0, 0, 0.25], ["O", "18e", 0.8339, 0, 0.25], ["F", "6b", 0, 0, 0]], "relaxed_in": "r²SCAN", "starting_structure": "a measured one from the Crystallography Open Database"}, "ground_state": {"method": "r²SCAN", "program": "our DFT code", "energy_above_hull_meV_per_atom": 6, "magnetic_order": "none"}, "run_times": {"this_property": ["Our DFT code, r²SCAN single point with Bader charges (16 atoms, 5×5×5 k-mesh): 20 s on 4 vCPUs (AMD EPYC)."]}}